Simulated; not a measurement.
{"formula": "CrCoNiRh", "space_group": "Pmmm", "property": "optical response and colour of a metal", "method": {"name": "r²SCAN", "program": "dft", "known_error": "In our tests on 21 metals, its reflectance near 633 nm missed the measured one by 4 percentage points in the median, but by 19 to 28 in copper, TiN and AuAl₂, and in an earlier test by 38 in VN."}, "notes": ["The spectrum is that of independent particles, without local fields or spin–orbit coupling. The free electrons' damping isn't calculated, but taken as 0.1 eV. The transitions between bands are smeared by 0.1 eV, and their lifetimes, which would smooth peaks and dips, are left out.", "A reflectance is a flat surface's at normal incidence, and the colour is that of its mirror reflection in daylight. They and ε are means over polarisations. The film is free-standing and has that mean ε, and the sunlight is AM1.5G. The sphere is far smaller than the wavelength, and a value for a range is a mean over photon energy.", "These are the figures of the magnetic order that is given, and can change much with that order. The plasma energy and colour can be far off if the moments are false.", "The lowest plasmon is taken as the first energy at which ε₁ rises through zero with an ε₂ under 2, or under 5 if that zero is sharp.", "The remaining notes are on the crystal's structure and ground state.", "r²SCAN puts the magnetic metals Cr, Fe and Co too low in energy beside many of their compounds, so one that has been made can seem unstable, most of all where that element is among its competing phases.", "r²SCAN can give a metal moments that are too large, or that the real one lacks, and can choose the wrong order."], "structure": {"cell": {"a": 3.698, "b": 3.614, "c": 3.631}, "sites": [["Cr", "1a", 0, 0, 0], ["Co", "1d", 0.5, 0, 0.5], ["Ni", "1g", 0, 0.5, 0.5], ["Rh", "1f", 0.5, 0.5, 0]], "relaxed_in": "r²SCAN", "starting_structure": "a calculated one from the Alexandria database"}, "values": {"unscreened_plasma_energy_of_free_electrons_eV": 4.79, "least_unscreened_plasma_energy_over_polarisations_eV": 4.63, "polarisation_of_plasmon_and_onset": "none, as they are those of the mean ε", "lowest_plasmon_eV": null, "interband_onset_eV": null, "reflectance_percent": {"450 nm": 71, "550 nm": 69, "633 nm": 68, "650 nm": 68}, "permittivity_at_633_nm": {"ε1": -6.3, "ε2": 47}, "interband_ε2": {"0.5 eV": 60, "0.75 eV": 45, "1 eV": 44, "1.25 eV": 45, "1.5 eV": 43, "2 eV": 45, "3 eV": 18, "5 eV": 5.7}, "plasmonic_quality_−ε1/ε2_at_633_nm": 0.14, "colour_CIELAB": {"L*": 87, "a*": 0, "b*": -2, "C*": 2}, "sunlight_absorbed_by_an_opaque_piece_percent": 32, "daylight_through_a_10_nm_film_percent": 9, "width_of_hyperbolic_range_eV": 0.0, "absorption_of_a_small_sphere_in_water_um2_per_um3": {"400 to 700 nm": 7.8, "700 to 1350 nm": 2.9}, "mean_interband_ε2_from_800_to_2500_nm": 45}, "ground_state": {"method": "r²SCAN", "program": "dft", "energy_above_hull_meV_per_atom": 65, "magnetic_order": "ferrimagnetic"}, "notes_on_the_results": {"notes": ["The free electrons' plasma energy is 4.79 eV (4.6 along a, 4.6 along b and 5.1 along c). The mean ε₁ first rises through zero at 0.84 eV, but with an ε₂ of 48 that is too damped to count as a plasmon. The mean ε has no plasmon up to 24 eV.", "The mean ε₂ of the transitions between bands is already over 1 at 0.3 eV, the lowest energy that is looked at, so no onset is given.", "At 633 nm, depending on the polarisation, it reflects 70% along a, 69% along b and 66% along c, a contrast of 4 points.", "The absorption of a small sphere of it in water has no strong, clear peak between 0.5 and 5 eV, but rises to 88 μm² per μm³ by 5 eV. The sphere's plasmon needs ε₁ near −3.5 and a small ε₂.", "From 0.75 eV to 1.10 eV, ε₁ is negative for one polarisation and positive for another, and that is the widest of several such stretches. But to count as hyperbolic it has to be larger in size than ε₂ in both, and no such range is 0.05 eV wide. Within that stretch it comes nearest at 0.93 eV, where ε is 12 + 51i along a, 11 + 48i along b and −10 + 42i along c."]}, "run_times": {"this_property": ["r²SCAN single point with independent-particle optics (4 atoms, 4,312 k-points, 2,156-point k-mesh for the optics, 73 bands, k·p interpolation between the k-points, spin-polarised): 60 s on 16 vCPUs (AMD EPYC)."]}}